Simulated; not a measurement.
{"formula": "LiErP4O12", "space_group": "C2/c", "property": "large polarons", "method": {"name": "r²SCAN, by Fröhlich's model and Feynman's solution of it, from the band masses, the Born charges and the vibrations at Γ", "program": "our DFT code", "known_error": "In our tests on six simple semiconductors and halides, the electrons' coupling lay within 20% of the value that follows from measurements in five (listed by Devreese, arXiv:cond-mat/0004497) and was half of it in CuCl (whose measured phonon we took from memory), and holes, edges of d or f bands and compounds of Pb, Bi or Po weren't tested; none of those tests used our PAW files with 4f in the core."}, "notes": ["With 4f held in the core, the band edges are those of the other electrons, and the real crystal may have a 4f level between them.", "Masses are in electron masses, at the polar phonons' energy from each band edge, and α is the Fröhlich coupling. The model leaves out short-range forces, which can trap a carrier whatever its α.", "Here k is in the reciprocal vectors of the cell that is given.", "The remaining notes are on the crystal's structure and ground state.", "Er is calculated as trivalent, with its 4f electrons held in the core, so their moment and levels are left out. Its PAW file is pslibrary's, regenerated with an added f projector that was set by agreement with VASP.", "The gap in r²SCAN is usually too narrow, but the 4f levels that are left out, above all Pr's and Tb's, can really lie inside a wide gap, and make the real one narrower still."], "caution": "Some of these results are doubtful; see the notes after them.", "values": {"electron_frohlich_coupling": 2.47, "electron_polaron_binding_meV": 173, "electron_polaron_mass_m_e": 0.86, "hole_frohlich_coupling": 12.0, "hole_polaron_binding_meV": null, "hole_polaron_mass_m_e": null, "mean_longitudinal_polar_phonon_meV": 68}, "structure": {"cell": {"a": 16.163, "b": 7.006, "c": 9.51, "beta": 125.93}, "sites": [["Li", "4e", 0, 0.2075, 0.25], ["Er", "4e", 0, 0.7039, 0.25], ["P", "8f", 0.1368, 0.051, 0.6155], ["P", "8f", 0.1453, 0.352, 0.1933], ["O", "8f", 0.0645, 0.0023, 0.4265], ["O", "8f", 0.0687, 0.4198, 0.2215], ["O", "8f", 0.1122, 0.2156, 0.6838], ["O", "8f", 0.1274, 0.3831, 0.0229], ["O", "8f", 0.1554, 0.1274, 0.2341], ["O", "8f", 0.2454, 0.076, 0.6494]], "relaxed_in": "r²SCAN", "starting_structure": "a calculated one from the Materials Project"}, "ground_state": {"method": "r²SCAN", "program": "our DFT code", "energy_above_hull_meV_per_atom": 0, "magnetic_order_without_4f_moments": "none"}, "notes_on_the_results": {"notes": ["ε∞ is 2.61 and ε₀ is 6.30, and 1/ε∞ − 1/ε₀, as a mean over directions, is 0.224. The longitudinal polar modes that screen most lie between 22 and 161 meV. One mean stands for them only roughly.", "Electrons, at Γ: the conductivity mass is 0.53, and α uses ⟨√m⟩² = 0.53. Summed over the polar modes, α is 2.47, and with a mean phonon of 68 meV the length √(ħ/2mω) is 10.3 Å. The polaron is bound by 173 meV, and its mass is 0.86.", "Holes, at a point near k = (0, 0.33, 0): the conductivity mass is 12, and α uses ⟨√m⟩² = 13. Summed over the polar modes, α is 12.00, and with a mean phonon of 68 meV the length √(ħ/2mω) is 2.1 Å. The polaron is bound by 1240 meV, and its mass is 4200. The polaron's binding and mass count as no value, since so strongly coupled a carrier may well trap itself and hop, which a large polaron's model doesn't describe.", "The remaining notes are on the crystal's structure and ground state.", "Learned potentials relaxed some other structures of this formula and put them higher, and DFT didn't calculate them, so one may still be lower."]}, "run_times": {"this_property": ["Our DFT code, r²SCAN DFPT Γ-point phonons, permittivity and Born charges with their ground state (36 atoms, 24 k-points): 23 min on 16 vCPUs (Intel Xeon).", "Our DFT code, r²SCAN single point with band energies, 2 runs (36 atoms, 24 k-points): 18 s (bands at 105 k-points) and 98 s (bands at 197 k-points) on 16 vCPUs.", "Our DFT code, r²SCAN single point with band energies (36 atoms, 24 k-points, bands at 1 k-point): 26 s on 4 vCPUs (Intel Xeon).", "Together these used 6.8 vCPU-hours."]}}